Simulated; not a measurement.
{"formula": "MgCd4Se5", "space_group": "R3m", "property": "lattice thermal conductivity", "of": {"temperature_K": 300}, "method": {"name": "the phonons' Boltzmann equation with three-phonon, four-phonon and isotope scattering, and wave-like tunnelling between branches, on forces from r²SCAN+rVV10", "program": "The DFT code, phono3py 4.13 and FourPhonon 1.3, with our own scripts for the force constants", "known_error": "In our test of r²SCAN near 300 K on 44 crystals that are bonded in three dimensions, it lay typically 13% above single crystals' measured values and 50% above polycrystals', and one in ten was off by a factor of 2."}, "notes": ["Mg and Cd are ordered here on sites with like surroundings, over which a real sample may mix them at random. The conductivity is the ordered model's. Scattering by disorder is left out, so the disordered alloy's may be several times lower, above all where it mixes unlike masses.", "The conductivity is a mean over directions, for the perfect lattice as it is at 0 K, whether or not that survives to this temperature.", "The force constants were fitted to the forces in 142 randomly displaced supercells, with Born charges found by perturbation theory with r²SCAN.", "The strongest bonds set the cubic forces' share, which says little of a loosely held atom.", "The carriers' medians are weighted by the heat that each mode carries, and that of the free path needn't be the product of the other two. These medians follow whichever modes still carry the heat, so more scattering can raise them.", "Branches are counted from the lowest at each wavevector.", "The phonons' mesh has 867 wavevectors, and a listed mode's share of the heat is that of all its equivalent wavevectors together. The modes nearest Γ also stand for the longer waves that the mesh misses, so their shares, and those of the lowest frequencies, depend on the mesh. The four-phonon rates are sampled at random, so the lifetime and share of a mode that is scattered mostly that way can be far off.", "Tunnelling between branches is in the conductivity, and is left out of the shares of the heat and of the medians.", "The grains' walls are taken to scatter every phonon. The values by axis within one grain have the bulk crystal's tunnelling.", "An element's sites are numbered in the order in which the structure lists them.", "Wavevectors q are in the reciprocal axes of the conventional cell.", "The remaining notes are on the crystal's structure and ground state.", "The gap in r²SCAN+rVV10 is typically 20 to 30% too narrow, by our tests."], "structure": {"cell": {"a": 4.292, "c": 52.504}, "sites": [["Mg", "3a", 0, 0, 0], ["Cd", "3a", 0, 0, 0.1998], ["Cd", "3a", 0, 0, 0.3982], ["Cd", "3a", 0, 0, 0.6005], ["Cd", "3a", 0, 0, 0.7991], ["Se", "3a", 0, 0, 0.1495], ["Se", "3a", 0, 0, 0.3478], ["Se", "3a", 0, 0, 0.5503], ["Se", "3a", 0, 0, 0.7488], ["Se", "3a", 0, 0, 0.9512]], "relaxed_in": "r²SCAN+rVV10", "starting_structure": "a calculated one from the Alexandria database"}, "values": {"conductivity_W_per_m_K": 4.8, "conductivity_by_axis_W_per_m_K": {"a": 5.4, "b": 5.4, "c": 3.6}, "isotopically_pure_conductivity_W_per_m_K": 4.9, "conductivity_in_100_nm_grains_W_per_m_K": 2.6, "conductivity_by_axis_within_one_100_nm_grain_W_per_m_K": {"a": 3.1, "b": 3.1, "c": 1.7}, "frequency_below_which_heat_is_carried_in_100_nm_grains_cm-1": {"50%": 41, "90%": 101}, "percent_of_heat_by_the_lowest_three_branches_in_100_nm_grains": 35, "lattice_thermal_diffusivity_mm2_per_s": 3.4, "isochoric_heat_capacity_MJ_per_m3_K": 1.42, "heat_carriers": {"median_free_path_nm": 83, "median_speed_km_per_s": 1.8, "median_lifetime_ps": 43, "percent_of_heat_capacity_that_carries_half_the_heat": 1.1}, "frequency_below_which_heat_is_carried_cm-1": {"50%": 29, "90%": 82}, "percent_of_heat_by_frequency_cm-1": {"0 to 20": 24, "20 to 40": 43, "40 to 60": 17, "60 to 80": 6, "80 to 100": 4, "100 to 120": 4, "over 120": 2}, "percent_of_heat_by_branch": {"1": 18, "2": 20, "3": 15, "4": 5, "5": 5, "6": 4, "7 to 30": 32}, "modes_that_carry_the_most_heat": [{"branch": 3, "at": "q = (1/17, 0, 0)", "equivalent_wavevectors": 6, "frequency_cm-1": 21, "speed_km_per_s": 4.0, "lifetime_ps": 160, "percent_of_heat": 8.6}, {"branch": 2, "at": "q = (1/17, 0, 0)", "equivalent_wavevectors": 6, "frequency_cm-1": 9, "speed_km_per_s": 1.8, "lifetime_ps": 470, "percent_of_heat": 5.3}, {"branch": 1, "at": "q = (1/17, 0, 0)", "equivalent_wavevectors": 6, "frequency_cm-1": 8, "speed_km_per_s": 1.8, "lifetime_ps": 360, "percent_of_heat": 4.1}, {"branch": 2, "at": "q = (0, 1/17, 1)", "equivalent_wavevectors": 6, "frequency_cm-1": 18, "speed_km_per_s": 2.2, "lifetime_ps": 110, "percent_of_heat": 2.0}, {"branch": 1, "at": "q = (1/17, 1/17, 1)", "equivalent_wavevectors": 12, "frequency_cm-1": 18, "speed_km_per_s": 1.8, "lifetime_ps": 100, "percent_of_heat": 1.9}, {"branch": 1, "at": "q = (1/17, 0, 1)", "equivalent_wavevectors": 6, "frequency_cm-1": 15, "speed_km_per_s": 1.8, "lifetime_ps": 140, "percent_of_heat": 1.5}, {"branch": 6, "at": "q = (0, 1/17, 1)", "equivalent_wavevectors": 6, "frequency_cm-1": 31, "speed_km_per_s": 3.5, "lifetime_ps": 34, "percent_of_heat": 1.5}, {"branch": 2, "at": "q = (1/17, 1/17, 0)", "equivalent_wavevectors": 6, "frequency_cm-1": 21, "speed_km_per_s": 2.0, "lifetime_ps": 130, "percent_of_heat": 1.5}], "heat_capacity_weighted_anharmonic_linewidth_percent_of_frequency": 2.1, "cubic_forces_at_classical_thermal_displacements_percent_of_harmonic": 24, "four_phonon_percent_of_heat_carrying_phonons_scattering": 31, "tunnelling_percent_of_conductivity": 2}, "ground_state": {"method": "r²SCAN+rVV10", "program": "dft", "energy_above_hull_meV_per_atom": 7, "magnetic_order": "none"}, "notes_on_the_results": {"notes": ["The conductivity would be 61% higher without four-phonon scattering, and 1% lower in the relaxation-time approximation.", "Our own correction for the longest sound waves, which phono3py's mesh samples poorly, gives 11% of the conductivity.", "Tunnelling isn't calculated again for the mean values without four-phonon scattering, with one isotope of each element and in grains, but is held at 0.10 W/(m K).", "By the fitted force constants, the lowest optical mode at Γ is 24 cm⁻¹, moving the atoms mostly perpendicular to c, with 62% of its kinetic energy on Cd (20% on Cd2 and 20% on Cd3) and 38% on Se (13% on Se4 and 12% on Se5); and the lowest mode of the waves that double the cell, at q = (0, 0, 3/2), is 13 cm⁻¹, moving the atoms mostly perpendicular to c, with 59% of its kinetic energy on Cd (25% on Cd1 and 18% on Cd4) and 41% on Se (17% on Se3 and 12% on Se1). Under 40 cm⁻¹ the fit can be off by tens of cm⁻¹, and can hide a weak instability.", "A separate calculation of its harmonic spectrum, by frozen waves, found no imaginary mode at its own wavevectors."]}, "run_times": {"this_property": ["Drawing of randomly displaced supercells: 1 s on 4 vCPUs (Intel Xeon).", "r²SCAN+rVV10 single point, 146 runs: from 8 s (40 atoms, 4 k-points) to 55 s (50 atoms, 24 k-points) on 16 vCPUs, summing to 38 min.", "r²SCAN DFPT permittivity and Born charges with their ground state (10 atoms, 100 k-points, 675-point k-mesh for the density and further k-points of its own for the field's response): 94 s on 16 vCPUs (AMD EPYC).", "phono3py and FourPhonon, phonon Boltzmann transport with three-phonon scattering and randomly sampled four-phonon processes, after a fit of force constants to given forces (10 atoms, 867 three-phonon q-points): 3.0 min on 16 vCPUs (AMD EPYC).", "Together these used 11 vCPU-hours."]}}